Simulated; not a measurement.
{"formula": "Ca2Sb2O7", "space_group": "Imma", "property": "band gap", "method": {"name": "HSE06, without phonons or spin–orbit coupling, but for the values that name the coupling", "program": "dft", "known_error": "In our tests on 31 oxides and halides of Zn, Cd, Ga, In, Ge, Sn or Sb, HSE06's gap was nearly always narrower than the measured one, by 0.55 eV on average."}, "notes": ["HSE06's band edges were sought on its k-mesh, at points where the ground state's bands lie at or near their edges, and where its own levels pointed to a narrower gap. So a place that symmetry doesn't fix is usually taken from those bands, and is only rough.", "The change that spin–orbit coupling makes to the gap is from HSE06 made self-consistent with it.", "Coordinates of k are in the reciprocal axes of the conventional cell."], "caution": "The crystal's structure or ground state is in some doubt; see the notes after the results.", "values": {"band_gap_eV": 3.79, "gap_type": "indirect", "valence_top_at": "zone-boundary point k = (0.5, 0, 0.5)", "conduction_bottom_at": "Γ", "least_direct_gap_eV": 4.09, "least_direct_gap_at": "near k = (0, 0, 0.09)", "band_gap_with_spin_orbit_eV": 3.79, "least_direct_gap_with_spin_orbit_eV": 4.09}, "measured": ["The measured optical gap is 4.5 eV, from a Tauc plot, at an unstated temperature, by diffuse reflectance, on a powder, taken here to be of the form with space group Imma (Gelin et al., arXiv:2303.03332, 2023).", "A measured optical gap includes the effect of vibrations, which usually narrow it, by as much as 1 eV in the widest gaps. The exciton's binding lowers it too, and only some calculations include that. It can lie above a calculated one where the gap is indirect or forbidden, or where it is read from a Tauc plot, which depends on the kind of transition that is assumed.", "Measured: band gap 4.02 eV.", "Measured: band gap 3.9 eV (weberite)."], "structure": {"cell": {"a": 7.315, "b": 10.228, "c": 7.479}, "sites": [["Ca", "4a", 0, 0, 0], ["Ca", "4c", 0.25, 0.25, 0.25], ["Sb", "4b", 0, 0, 0.5], ["Sb", "4d", 0.25, 0.25, 0.75], ["O", "4e", 0, 0.25, 0.8472], ["O", "8h", 0, 0.0938, 0.2713], ["O", "16j", 0.2086, 0.1182, 0.5634]], "relaxed_in": "r²SCAN", "starting_structure": "a calculated one from the Materials Project"}, "ground_state": {"method": "r²SCAN", "program": "dft", "energy_above_hull_meV_per_atom": 0, "band_gap_eV": 2.74, "band_gap_with_spin_orbit_eV": 2.74, "magnetic_order": "none"}, "notes_on_the_results": {"notes": ["The remaining notes are on the crystal's structure and ground state.", "Only estimates put some other structures of this formula higher, so one may still be lower. They rest partly on a stored DFT result in the DFT code's r²SCAN+rVV10, shifted by a fit to the scale of the DFT code's r²SCAN, and partly on structures that a learned potential relaxed, and DFT didn't."]}, "run_times": {"this_property": ["HSE06 single point with band energies, 2 runs (22 atoms): 27 s (16 k-points, bands at 1 k-point) and 67 s (45 k-points, bands at 2 k-points) on 16 vCPUs (AMD EPYC).", "HSE06+SOC single point with band energies (22 atoms, 16 k-points, bands at 1 k-point): 97 s on 32 vCPUs (AMD EPYC).", "Together these used 77 vCPU-minutes."]}}